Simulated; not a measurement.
{"formula": "Y5Sn2Sb2", "space_group": "Cmce", "property": "magnetic moments under pressure", "method": {"name": "r²SCAN+rVV10, from cells of slightly less and more volume with the shape and atoms relaxed, at 0 K", "program": "dft", "known_error": "In our tests of r²SCAN on three strongly magnetic metals, the net moment's fall with pressure was within 12% of the measured one in two of them, but three times too small in YFe₂, and in 29 crystals whose d ln m/d ln V was 1 or more, another meta-GGA found no magnetic order in half, and typically differed by a factor of two in the rest."}, "notes": ["The values leave out spin–orbit coupling."], "caution": "The crystal's structure or ground state is in some doubt; see the notes after the results.", "values": {"log_moment_slope_with_log_volume": 0.5, "hydrostatic_bulk_modulus_GPa": 65.7}, "structure": {"cell": {"a": 15.334, "b": 8.117, "c": 8.142}, "sites": [["Y", "4a", 0, 0, 0], ["Y", "16g", 0.1353, 0.1658, 0.3362], ["Sn", "8f", 0, 0.1366, 0.6363], ["Sb", "8d", 0.2027, 0, 0]], "relaxed_in": "r²SCAN+rVV10", "starting_structure": "a calculated one from the Alexandria database"}, "ground_state": {"method": "r²SCAN+rVV10", "program": "dft", "energy_above_hull_meV_per_atom": 11, "magnetic_order": "ferromagnetic"}, "notes_on_the_results": {"notes": ["With 2% less and more volume (steps of 0.02 in ln V), and the shape and atoms relaxed, in the same magnetic order, the pressure changes by +1.37 and −1.26 GPa, which is a bulk modulus of 65.7 GPa. Each 1% of volume changes a by 0.26%, b by 0.37% and c by 0.37%.", "The integral of the spin density's size, which is 0.15 μB per atom, changes by −1.23% when squeezed and by +0.77% when stretched, so d ln m/d ln V is 0.50. The net moment changes by −0.007 and +0.002 μB per formula unit.", "The remaining notes are on the crystal's structure and ground state.", "DFT often gives a metal weak moments that the real one lacks, so this one's may not be real."]}, "run_times": {"this_property": ["r²SCAN+rVV10 relaxation in a fixed cell, 6 runs (18 atoms, 200 k-points, spin-polarised): from 60 s (1 step) to 4.1 min (3 steps) on 16 vCPUs (Intel Xeon), summing to 14 min."]}}